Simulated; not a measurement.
{"formula": "Al5C3N", "space_group": "P6_3mc", "property": "effective masses", "method": {"name": "r²SCAN without spin–orbit coupling or phonons, as the bare bands' conductivity masses, averaged over each edge's carriers at 300 K", "program": "The DFT code and BoltzTraP2 26.3.1", "known_error": "In our tests against HSE06 with spin–orbit coupling, r²SCAN's mean masses were 8% off for the electrons of 12 semiconductors and 13% off for the holes of nine, which were mostly too light."}, "notes": ["A carrier's mass is the harmonic mean over directions.", "The distance to the next band is the least at one k-point, among the states within 0.1 eV of the edge.", "Values are capped at 50 mₑ. A heavier mass is only rough, and the interpolation's noise can make it far too light.", "The remaining notes are on the crystal's structure and ground state.", "A real form can lie above another if it is made at high pressure or temperature. DFT can also misrank two forms, as r²SCAN puts rutile above anatase, and hcp Co above bcc.", "The gap in r²SCAN is typically 20 to 30% too narrow, by our tests."], "caution": "The crystal's structure or ground state is in some doubt; see the notes after the results.", "structure": {"cell": {"a": 3.289, "c": 21.682}, "sites": [["Al", "2a", 0, 0, 0], ["Al", "2a", 0, 0, 0.1883], ["Al", "2b", "1/3", "2/3", 0.0846], ["Al", "2b", "1/3", "2/3", 0.3028], ["Al", "2b", "1/3", "2/3", 0.8946], ["C", "2a", 0, 0, 0.0985], ["C", "2a", 0, 0, 0.3455], ["C", "2b", "1/3", "2/3", 0.9817], ["N", "2b", "1/3", "2/3", 0.218]], "relaxed_in": "r²SCAN", "starting_structure": "a measured one from the Crystallography Open Database"}, "values": {"electron_mass_mₑ": 0.37, "electron_masses_by_direction_mₑ": {"in the ab plane": 0.29, "along c": 0.81}, "electron_density_of_states_mass_mₑ": 0.89, "effective_density_of_conduction_states_at_300_K_per_cm3": 2.1e+19, "conduction_bottom_at": "M", "distance_to_the_next_conduction_band_eV": 0.0, "hole_mass_mₑ": 2.1, "hole_masses_by_direction_mₑ": {"in the ab plane": 1.4, "along c": "over 50"}, "hole_density_of_states_mass_mₑ": 5.0, "effective_density_of_valence_states_at_300_K_per_cm3": 2.8e+20, "valence_top_at": "Γ", "distance_to_the_next_valence_band_eV": 0.0}, "ground_state": {"method": "r²SCAN", "program": "dft", "energy_above_hull_meV_per_atom": 54, "magnetic_order": "none"}, "notes_on_the_results": {"notes": ["Holes, whose edge lies at Γ: 1.38 mₑ in the ab plane and 450 along c, with a harmonic mean of 2.06. Their density-of-states mass, with all bands and valleys, is 5.02 mₑ. Four bands meet at the edge.", "The remaining notes are on the crystal's structure and ground state.", "Another structure of this formula, one from the Materials Project in space group P6_3/mmc, lies 8 meV per atom below the crystal."]}, "run_times": {"this_property": ["r²SCAN single point with band energies (18 atoms, 98 k-points, bands at 42 k-points): 9 s on 4 vCPUs (AMD EPYC).", "r²SCAN single point with band energies, 5 runs (18 atoms, 98 k-points): from 5 s (bands at 111 k-points) to 16 s (bands at 320 k-points) on 16 vCPUs, summing to 59 s.", "BoltzTraP2, band interpolation and Boltzmann transport (18 atoms, 6 bands, 378 irreducible k-points): 19 s on 4 vCPUs (AMD EPYC).", "Together these used 18 vCPU-minutes."]}}